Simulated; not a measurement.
{"formula": "Sc6Co2Pt", "space_group": "Immm", "property": "altermagnetism and spin splitting", "method": {"name": "r²SCAN", "program": "dft", "known_error": "Its classing of a given order agreed with a second analysis for all 137 antiferromagnets in our tests, so it is as sure as the calculated order and structure."}, "notes": ["The values leave out spin–orbit coupling.", "The remaining notes are on the crystal's structure and ground state.", "r²SCAN puts the magnetic metals Cr, Fe and Co too low in energy beside many of their compounds, so one that has been made can seem unstable, most of all where that element is among its competing phases.", "r²SCAN can give a metal moments that are too large, or that the real one lacks, and can choose the wrong order."], "values": {"is_altermagnet": false, "largest_spin_moment_within_a_sphere_μB": 0.81}, "structure": {"cell": {"a": 8.646, "b": 8.807, "c": 8.935}, "sites": [["Sc", "8l", 0, 0.1963, 0.1726], ["Sc", "8m", 0.3058, 0, 0.2502], ["Sc", "8n", 0.3184, 0.2698, 0], ["Co", "4e", 0.1529, 0, 0], ["Co", "4i", 0, 0, 0.3815], ["Pt", "2b", 0, 0.5, 0.5], ["Pt", "2d", 0.5, 0, 0.5]], "relaxed_in": "r²SCAN", "starting_structure": "a calculated one from the Alexandria database"}, "ground_state": {"method": "r²SCAN", "program": "dft", "energy_above_hull_meV_per_atom": 38, "magnetic_order": "antiferromagnetic"}, "notes_on_the_results": {"notes": ["In the calculated order, spins are parallel out to 3.66 Å, and opposed in all of the Co1–Co2 pairs at 5.43 Å and in none at 5.68 Å. An element's sites are numbered as they come in the structure. The real crystal's pattern can be another.", "It isn't an altermagnet, since a translation takes one spin's atoms to the other's, which makes the two spins' bands the same at every k-point. None of the orders that were searched is one."]}}